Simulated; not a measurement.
{"formula": "MgFe2O4", "space_group": "Imma", "property": "relaxed structure and ground state", "method": {"name": "r²SCAN+U (U = 2.5 eV on Fe)", "program": "dft", "in_general": "The crystal is relaxed with density functional theory in a plane-wave PAW code, using r²SCAN+U, with spin. That is r²SCAN, a meta-GGA functional, with Dudarev's U of 1.4 eV on Ti, 1 eV on V, 1 eV on Cr, 1.7 eV on Mn, 2.5 eV on Fe, 2.3 eV on Co, 2.4 eV on Ni, 2.7 eV on Mo and 3 eV on W. DFT starts from a learned potential's guess (PET-MAD or PET-OMat) where that lies near the starting structure, and from the starting structure too where the guess goes far. A few collinear magnetic orders are tried wherever a moment survives, and the relaxation keeps the starting symmetry unless such an order, or an order of the orbitals, lowers it. All this is at 0 K, for perfectly ordered crystals, without zero-point energy, spin–orbit coupling or long-range dispersion forces. Each U acts on the metal's d orbitals, made orthogonal to its neighbours' orbitals. Shinagawa et al. fitted the values to oxides' enthalpies and cathodes' voltages (2026, arXiv:2611.35542), and we refitted V's and Fe's to measured enthalpies, since theirs act on other orbitals and are too strong on these. With a U the d electrons can settle in several states. So where a magnetic ion's electrons have a choice of orbitals, or a magnet has little or no gap, the DFT code searches for the lowest state within the cell. Where its orbitals have less symmetry than the crystal, the atoms are free to follow. Bonding puts some charge into orbitals that are formally empty, most often under 0.4 of an electron for each orbital and spin, but up to about 0.75 in those that point at the anions around trivalent or tetravalent Mn or Ni. So a d shell's printed occupations add up to more than its ion's count, by about 0.3 for a divalent ion in an oxide, 1 for a trivalent one, 2 for a tetravalent one, and 2 to 4.5 where it is formally empty.", "caveats": ["The reference energies of O₂, F₂, Cl₂ and each metal with a U, and most values of U, were fitted to measured formation enthalpies, which may have included this crystal's.", "Iron's U was chosen here to suit measured enthalpies, one measured voltage and the measured band gap of Fe₂O₃.", "The real crystal is a cubic spinel that is mostly inverse, with Mg and Fe mixed on the octahedral sites. This is an ordered model of the wholly inverse one, in Imma, whose a and b axes lie at 45° to the cube's."]}, "structure": {"cell": {"a": 5.928, "b": 5.93, "c": 8.367}, "sites": [["Mg", "4a", 0, 0, 0], ["Fe", "4c", 0.25, 0.25, 0.25], ["Fe", "4e", 0, 0.25, 0.6194], ["O", "8h", 0, 0.0133, 0.2483], ["O", "8i", 0.2406, 0.25, 0.0117]], "relaxed_in": "r²SCAN+U (U = 2.5 eV on Fe)", "starting_structure": "a guess, made by putting its elements into the structure of NiFe2O4 from the Materials Project", "before_relaxation": {"space_group": "Imma", "cell": {"a": 5.936, "b": 5.939, "c": 8.341}, "sites": [["Mg", "4a", 0, 0, 0], ["Fe", "4c", 0.25, 0.25, 0.25], ["Fe", "4e", 0, 0.25, 0.6225], ["O", "8h", 0, 0.0135, 0.2477], ["O", "8i", 0.2404, 0.25, 0.0084]]}}, "values": {"volume_Å3_per_atom": 10.5, "density_g_per_cm3": 4.52, "formation_energy_eV_per_atom": -2.107, "band_gap_eV": 1.83, "least_direct_gap_eV": 2.28, "magnetic_order": "ferrimagnetic", "net_spin_moment_μB_per_formula_unit": 0.0, "largest_atomic_spin_moment_μB": 3.94}, "notes_on_the_results": {"notes": ["Relaxed MgFe₂O₄: space group Imma, 14 atoms in the primitive cell, 10.50 Å³ per atom, 4.52 g/cm³", "Neighbours: Mg has 6 O (4 at 2.06 and 2 at 2.08 Å) [MgO₆ octahedron, angles 86 to 94°]. Fe1 has 6 O (2 at 1.99 and 4 at 2.04 Å) [FeO₆ octahedron, angles 87 to 93°]. Fe2 has 4 O (2 at 1.89 and 2 at 1.91 Å) [FeO₄ tetrahedron]. O1 has 3 Fe (1 at 1.91 and 2 at 2.04 Å) and 1 Mg at 2.08 Å. O2 has 2 Fe at 1.89 and 1.99 Å and 2 Mg at 2.06 Å. The shortest Mg–Fe distance is 2.96 Å, Fe–Fe 2.96 Å and Mg–Mg 2.96 Å.", "Formation energy: −2.107 eV per atom, from hcp Mg (space group P6_3/mmc), Fe's fitted energy and O₂'s fitted energy.", "Magnetism: ferrimagnetic, with no net moment. Spins are parallel out to 2.96 Å, and opposed in all of the Fe1–Fe2 pairs at 3.43 Å and in all at 3.49 Å. The moments within atomic spheres, whose radii are about 0.4 of each atom's shortest bond and so grow with it, are Fe1 3.94, Fe2 −3.78, O1 0.05, O2 −0.05 μB.", "This is the lowest state found from 13 collinear starts. On the structure relaxed from parallel spins, rougher runs with fewer k-points give the states these energies in meV per Fe, by the share of pairs that are opposed: this order (none of Fe1–Fe1 at 2.98 Å, all of Fe1–Fe2 at 3.44 Å, all at 3.51 Å and none of Fe2–Fe2 at 3.58 Å), −201; none of Fe1–Fe1 at 2.98 Å, all of Fe1–Fe2 at 3.44 Å, half at 3.51 Å and half of Fe2–Fe2 at 3.58 Å, −151; none of Fe1–Fe1 at 2.98 Å, none of Fe1–Fe2 at 3.44 Å, all at 3.51 Å and all of Fe2–Fe2 at 3.58 Å, −132; all of Fe1–Fe1 at 2.98 Å, half of Fe1–Fe2 at 3.44 Å, half at 3.51 Å and none of Fe2–Fe2 at 3.58 Å, −111; parallel, 0. With each relaxed and with the full k-points, this state lies 211 meV per Fe below parallel spins. The list leaves out further states, from −108 up.", "Occupations of the d shells' natural orbitals, out of 1 for each spin, with U = 2.5 eV on Fe: Fe1, majority 1.00 × 3, 0.99, 0.98 and minority 0.28, 0.27, 0.10 × 2, 0.08; Fe2, majority 1.00 × 2, 0.99 × 3 and minority 0.21 × 2, 0.20, 0.12 × 2.", "Band gap (r²SCAN+U): 1.83 eV, from the top of the valence bands at Γ in the spin of the positive moments to the bottom of the conduction bands at Γ in the other. The least direct gap within one spin is 2.28 eV, at Γ."]}, "run_times": {"this_calculation": ["The learned potential PET-OMat, first guess at the structure, which DFT may not use (14 atoms): 10 s on 4 vCPUs (AMD EPYC).", "r²SCAN+U single point, 15 runs: from 6 s (14 atoms, 48 k-points, light settings) to 16 s (28 atoms, 24 k-points, spin-polarised, light settings) on 4 vCPUs, summing to 2.9 min.", "r²SCAN+U single point, 3 runs (spin-polarised): from 8 s (14 atoms, 300 k-points) to 46 s (28 atoms, 32 k-points, light settings) on 16 vCPUs, summing to 87 s.", "r²SCAN+U relaxation, 2 runs (14 atoms, 4×4×4 k-mesh, spin-polarised): 9 s (6 steps) and 38 s (7 steps) on 16 vCPUs.", "r²SCAN+U single point with band energies, 2 runs (14 atoms, 300 k-points, spin-polarised): 8 s (bands at 4 k-points) and 10 s (bands at 93 k-points) on 16 vCPUs (Intel Xeon).", "Together these used 53 vCPU-minutes."]}}